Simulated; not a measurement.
{"formula": "Ag2HfS3", "space_group": "Cmce", "property": "Bader charges", "method": {"name": "r²SCAN, with Bader's analysis of the density", "program": "our DFT code", "known_error": "In our tests on over 100 crystals, our DFT code's and VASP's mean charges of an element differed by 0.01 e in the median, and by about 0.3 e at most, in perchlorates, where our DFT code's match a calculation with all the electrons."}, "notes": ["A Bader charge is not an oxidation state: in a salt it's usually smaller, and in an alloy it also counts how the atoms share the space.", "Our own script averages the atoms' charges, and gives any maximum of the density on a bond between two like atoms of a non-metal or metalloid to those atoms.", "The values leave out spin–orbit coupling.", "The remaining notes are on the crystal's structure and ground state.", "r²SCAN puts Cu's and Ag's filled d levels too high, so such a compound's gap is typically 0.6 to 1.1 eV too narrow, and can close."], "structure": {"cell": {"a": 11.469, "b": 6.66, "c": 12.773}, "sites": [["Ag", "8e", 0.25, 0.1003, 0.25], ["Ag", "8f", 0, 0.0245, 0.1842], ["Hf", "8d", 0.337, 0, 0], ["S", "8f", 0, 0.1137, 0.623], ["S", "16g", 0.174, 0.1727, 0.8962]], "relaxed_in": "r²SCAN", "starting_structure": "a measured one from the Crystallography Open Database"}, "values": {"mean_charges_e": {"Ag": 0.45, "Hf": 2.25, "S": -1.05}, "mean_basin_volumes_Å3": {"Ag": 18.8, "Hf": 12.4, "S": 24.0}}, "ground_state": {"method": "r²SCAN", "program": "our DFT code", "energy_above_hull_meV_per_atom": 7, "magnetic_order": "none"}, "run_times": {"this_property": ["Our DFT code, r²SCAN single point with Bader charges (24 atoms, 108 k-points): 11 s on 16 vCPUs (AMD EPYC)."]}}